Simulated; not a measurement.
{"property": "binding energies and charge levels of a defect pair", "host": "monoclinic HfO₂", "formula": "HfO2", "space_group": "P2_1/c", "defect": "S on a site of O next to Sr on a site of Hf", "symbol": "S_O–Sr_Hf", "method": "The defects' values and the gaps are calculated by DFT, and not measured. The main ones are the hybrid HSE06's, with PBE0's and r²SCAN's beside them where those were obtained. The program is the DFT code, a plane-wave PAW code, at 420 eV, with one mean-value k-point in each supercell. In every functional the cell is held at r²SCAN's lattice, and the host's sites and the distances between them are r²SCAN's. At each charge r²SCAN relaxed many starts in the small cell (sites, bonds made or broken, spins and random moves), and the best of those in the main cell. HSE06 then relaxed the best few at the charges that might be stable, with further starts where a carrier might settle on one atom. PBE0, whose gap is wider, relaxed HSE06's lowest states again. Charged cells have Kumagai and Oba's correction (Phys. Rev. B 89, 195205), by our own code, with the static permittivity. Band edges are the perfect crystal's in the same functional, a hybrid's from a coarse mesh plus r²SCAN's change to a fine one, and they aren't shifted to the measured gap. As a check of the size, r²SCAN's lowest structures were relaxed again in the large cell. There is no spin–orbit coupling, dispersion term or vibrational energy. Each run's spin is collinear and fixed. Open shells with no net spin were tried only on dangling bonds in a covalent crystal, or where some moments had turned over by themselves. Holes on separate anions were mostly tried only with parallel spins, so their net spin is undecided.", "known_error": "Against 60 measured levels of pairs, most of them in Si and none a deep one in an oxide, this method's HSE06 missed by 0.09 eV on average and by at most 0.42, so close levels or spins may be in the wrong order, and 14 of the 60 came out metastable or at or beyond a band's edge. Against 18 measured binding energies HSE06 missed by 0.21 eV on average and by at most 0.74, nearly always binding too strongly. Other functionals' values weren't checked against measurements. Levels in wide-gap oxides and nitrides are probably less sure, since they move with the share of exact exchange. The large cell moved about 95% of r²SCAN's levels and bindings by 0.09 eV or less, though it tends to move a layered host's further. Searching 61 defects again, with three times the random moves, found a lower state in HSE06 for 5 of them, by 0.2 to 0.5 eV, and at 7 of 183 stable charges.", "definitions": "The two parts are nearest neighbours of their kinds of site, and an interstitial lies beside its partner or on an atom beside it. A binding energy is the separate parts' energy less the pair's, so it's positive where they attract. At a fixed charge the parts share it in the cheapest way that their counted states allow, which may leave a hole (h⁺) or an electron (e⁻) to the crystal. At a given Fermi level each has its own stable charge, and electrons come and go at that level. A neutral defect is the lowest of its neutral state and its charged ones with their carriers given to the crystal, at the band's edge or self-trapped. Each charge has the lowest sites, shape and spin that were found for it, so a level may join states on unlike sites. Levels are thermodynamic. Stable charges, structures and unlabelled values are HSE06's. A level at or just beyond an edge is of a localised state, and may lie inside the real gap, above all where HSE06's is too narrow. Another functional's values are for the same charges, from its own valence band, and may lie outside its own gap. They're left out where no such state was obtained in it, or its lowest isn't counted. A state isn't counted if a carrier has over 30% of its weight spread on the far half of the atoms, so shallow, hydrogen-like levels are missing, and such a donor or acceptor shows as charged across the gap. Nor is one in which the host breaks down at an extreme charge, by joining its anions with more holes than the parts bring or by further atoms leaving their sites, though most that have a milder charge's shape do count, as do most pairs with v_O at +2. Such states weren't searched in full. A state's energy is its cell's less the perfect cell's, with its electrons exchanged at the valence band's top and no reservoir for its atoms. Its nearest atoms are in Å from its middle. An atom's moment is the spin in its share of the cell, which can be a neighbour's dangling bond's. A small v is a vacancy.", "notes_with_values_in_HSE06_unless_they_name_another_method": ["Some of these results are doubtful; see the notes after them."], "band_gap_eV": {"HSE06": 5.69, "PBE0": 6.45, "r2SCAN": 4.59}, "binding_energies": {"at_fixed_charge": [{"reaction": "S_O(+4) + Sr_Hf(0) → S_O–Sr_Hf(+4)", "doubt": "Undecided, since in HSE06 it would move by -1.1 eV with the rearranged states that aren't counted.", "binding_eV": {"HSE06": 3.73, "PBE0": 3.74, "r2SCAN": 3.72, "r2SCAN_in_the_large_cell": 3.73}}, {"reaction": "S_O(+4) + Sr_Hf(-2) → S_O–Sr_Hf(+2)", "binding_eV": {"HSE06": 2.95, "PBE0": 2.96, "r2SCAN": 2.89, "r2SCAN_in_the_large_cell": 2.85}}, {"reaction": "S_O(+2) + Sr_Hf(-2) → S_O–Sr_Hf(0)", "binding_eV": {"HSE06": 1.69, "PBE0": 1.7, "r2SCAN": 1.68, "r2SCAN_in_the_large_cell": 1.68}}, {"reaction": "S_O(0) + Sr_Hf(-2) → S_O–Sr_Hf(-2)", "binding_eV": {"HSE06": 0.51, "PBE0": 0.52, "r2SCAN": 0.49, "r2SCAN_in_the_large_cell": 0.52}}], "by_fermi_level_in_HSE06": [{"fermi_level": "the host's own trapped hole's", "reaction": "S_O(+8) + Sr_Hf(+2) + 6 e⁻ → S_O–Sr_Hf(+4)", "binding_eV": {"HSE06": 0.51}}, {"fermi_level": "mid-gap", "reaction": "S_O(0) + Sr_Hf(-2) → S_O–Sr_Hf(-2)", "binding_eV": {"HSE06": 0.51}}, {"fermi_level": "the conduction band's bottom", "reaction": "S_O(-1) + Sr_Hf(-2) → S_O–Sr_Hf(-2) + e⁻", "binding_eV": {"HSE06": 0.39}}], "between_neutral_defects_in_HSE06": {"binding_eV": {"HSE06": 3.32}, "with_their_carriers_in_the_crystal": []}}, "stable_charges_in_HSE06": [4, 2, 0, -2], "charge_transition_levels": [{"transition": "(+4/+2)", "above_valence_band_eV": {"HSE06": 1.6, "PBE0": 1.98, "r2SCAN": 0.82, "r2SCAN_in_the_large_cell": 0.86}, "below_conduction_band_in_HSE06_eV": 4.09}, {"transition": "(+2/0)", "above_valence_band_eV": {"HSE06": 2.09, "PBE0": 2.47, "r2SCAN": 1.28, "r2SCAN_in_the_large_cell": 1.28}, "below_conduction_band_in_HSE06_eV": 3.6}, {"transition": "(0/-2)", "above_valence_band_eV": {"HSE06": 2.61, "PBE0": 3.0, "r2SCAN": 1.82, "r2SCAN_in_the_large_cell": 1.82}, "below_conduction_band_in_HSE06_eV": 3.08}], "levels_of_metastable_charges_between": [{"transition": "(+4/+3)", "above_valence_band_eV": {"HSE06": 2.18, "r2SCAN": 1.24}, "below_conduction_band_in_HSE06_eV": 3.5}, {"transition": "(+3/+2)", "above_valence_band_eV": {"HSE06": 1.01, "r2SCAN": 0.4}, "below_conduction_band_in_HSE06_eV": 4.68}, {"transition": "(+2/+1)", "above_valence_band_eV": {"HSE06": 2.56, "r2SCAN": 1.64}, "below_conduction_band_in_HSE06_eV": 3.13}, {"transition": "(+1/0)", "above_valence_band_eV": {"HSE06": 1.62, "r2SCAN": 0.91}, "below_conduction_band_in_HSE06_eV": 4.06}, {"transition": "(0/-1)", "above_valence_band_eV": {"HSE06": 2.97, "r2SCAN": 2.09}, "below_conduction_band_in_HSE06_eV": 2.71}, {"transition": "(-1/-2)", "above_valence_band_eV": {"HSE06": 2.25, "r2SCAN": 1.56}, "below_conduction_band_in_HSE06_eV": 3.44}], "parts_alone": {"S_O": {"stable_charges_in_HSE06": [8, 6, 4, 2, 0, -1], "charge_transition_levels": [{"transition": "(+8/+6)", "above_valence_band_eV": {"HSE06": 0.42, "PBE0": 0.8, "r2SCAN": -0.34, "r2SCAN_in_the_large_cell": -0.28}, "below_conduction_band_in_HSE06_eV": 5.27}, {"transition": "(+6/+4)", "above_valence_band_eV": {"HSE06": 1.02, "PBE0": 1.39, "r2SCAN": 0.22, "r2SCAN_in_the_large_cell": 0.23}, "below_conduction_band_in_HSE06_eV": 4.67}, {"transition": "(+4/+2)", "above_valence_band_eV": {"HSE06": 1.46, "PBE0": 1.84, "r2SCAN": 0.67, "r2SCAN_in_the_large_cell": 0.69}, "below_conduction_band_in_HSE06_eV": 4.22}, {"transition": "(+2/0)", "above_valence_band_eV": {"HSE06": 2.02, "PBE0": 2.41, "r2SCAN": 1.23, "r2SCAN_in_the_large_cell": 1.24}, "below_conduction_band_in_HSE06_eV": 3.66}, {"transition": "(0/-1)", "above_valence_band_eV": {"HSE06": 5.57, "PBE0": 5.98, "r2SCAN": 4.71}, "below_conduction_band_in_HSE06_eV": 0.12}], "levels_of_metastable_charges_between": [{"transition": "(+8/+7)", "above_valence_band_eV": {"HSE06": 1.33, "r2SCAN": 0.43}, "below_conduction_band_in_HSE06_eV": 4.35}, {"transition": "(+6/+5)", "above_valence_band_eV": {"HSE06": 1.72, "r2SCAN": 0.73}, "below_conduction_band_in_HSE06_eV": 3.97}, {"transition": "(+5/+4)", "above_valence_band_eV": {"HSE06": 0.32, "r2SCAN": -0.29}, "below_conduction_band_in_HSE06_eV": 5.37}, {"transition": "(+4/+3)", "above_valence_band_eV": {"HSE06": 2.04, "PBE0": 2.42, "r2SCAN": 1.09, "r2SCAN_in_the_large_cell": 1.15}, "below_conduction_band_in_HSE06_eV": 3.64}, {"transition": "(+3/+2)", "above_valence_band_eV": {"HSE06": 0.88, "PBE0": 1.25, "r2SCAN": 0.25, "r2SCAN_in_the_large_cell": 0.24}, "below_conduction_band_in_HSE06_eV": 4.8}, {"transition": "(+2/+1)", "above_valence_band_eV": {"HSE06": 2.51, "PBE0": 2.9, "r2SCAN": 1.58, "r2SCAN_in_the_large_cell": 1.61}, "below_conduction_band_in_HSE06_eV": 3.18}, {"transition": "(+1/0)", "above_valence_band_eV": {"HSE06": 1.54, "PBE0": 1.92, "r2SCAN": 0.88, "r2SCAN_in_the_large_cell": 0.87}, "below_conduction_band_in_HSE06_eV": 4.15}]}, "Sr_Hf": {"stable_charges_in_HSE06": [2, 1, 0, -2], "charge_transition_levels": [{"transition": "(+2/+1)", "above_valence_band_eV": {"HSE06": 0.38, "PBE0": 0.76, "r2SCAN": -0.19, "r2SCAN_in_the_large_cell": -0.18}, "below_conduction_band_in_HSE06_eV": 5.3}, {"transition": "(+1/0)", "above_valence_band_eV": {"HSE06": 0.59, "PBE0": 0.97, "r2SCAN": -0.08, "r2SCAN_in_the_large_cell": -0.08}, "below_conduction_band_in_HSE06_eV": 5.1}, {"transition": "(0/-2)", "above_valence_band_eV": {"HSE06": 1.21, "PBE0": 1.59, "r2SCAN": 0.41, "r2SCAN_in_the_large_cell": 0.42}, "below_conduction_band_in_HSE06_eV": 4.48}], "levels_of_metastable_charges_between": [{"transition": "(0/-1)", "above_valence_band_eV": {"HSE06": 1.33, "PBE0": 1.72, "r2SCAN": 0.38, "r2SCAN_in_the_large_cell": 0.38}, "below_conduction_band_in_HSE06_eV": 4.36}, {"transition": "(-1/-2)", "above_valence_band_eV": {"HSE06": 1.08, "PBE0": 1.47, "r2SCAN": 0.44, "r2SCAN_in_the_large_cell": 0.46}, "below_conduction_band_in_HSE06_eV": 4.6}]}}, "states": [{"method": "HSE06", "charge": 4, "stable_for_fermi_levels_eV": [0.0, 1.6], "net_spin_μB": 0, "structure": "One S lies between the sites, with 3 O at 1.53 to 1.55 Å, 3 Hf at 2.80 to 2.92 Å and 1 Sr at 2.92 Å. One Sr lies 0.82 Å from a 7-fold site of Hf, with 9 O at 2.20 to 3.09 Å and 1 S at 2.92 Å. A 3-fold site of O is empty, 3.44 Å from the S and 1.39 Å from the Sr. Those two atoms are 2.92 Å apart.", "energy_eV": {"HSE06": 11839.569}, "of_which_Kumagai_Oba_correction_eV": 1.438, "nearest_atoms": ["S -0.29 2.05 0.14", "Sr -0.51 -0.84 -0.22", "O 0.04 1.17 1.36", "O 0.48 1.30 -0.95", "O 0.55 3.35 0.24", "O -1.79 -1.79 -1.74", "O 2.80 -1.66 0.87", "O -2.19 -1.81 1.03", "Hf 2.12 -2.93 -0.74", "O 1.06 -1.79 -2.18", "Hf 1.73 -0.48 2.15", "O 0.24 -1.75 2.36", "O -2.01 3.61 1.10", "O 0.20 -3.60 -0.76", "O -1.53 3.60 -1.59", "O -2.60 1.06 1.03", "Hf -1.58 2.12 2.63", "Hf 2.35 2.47 -0.75", "O -1.98 0.96 -1.88", "Hf -3.09 2.35 -0.58", "O 2.63 0.98 0.76"], "next_state_found": {"method": "HSE06", "higher_by_eV": {"HSE06": 0.24}, "net_spin_μB": 0, "structure": "One S lies between the sites, with 3 O at 1.52 to 1.55 Å and 4 Hf at 2.82 to 2.88 Å. One Sr lies 0.89 Å from a 7-fold site of Hf, with 8 O at 2.26 to 3.11 Å and 1 S at 3.20 Å. A 3-fold site of O is empty, 3.94 Å from the S and 1.70 Å from the Sr. Those two atoms are 3.20 Å apart."}}, {"method": "HSE06", "charge": 3, "stable_for_fermi_levels_eV": null, "net_spin_μB": 1, "structure": "One S lies between the sites, with 2 O at 1.57 to 1.58 Å, 3 Hf at 2.53 to 3.24 Å and 1 Sr at 2.97 Å. One Sr lies 0.61 Å from a 7-fold site of Hf, with 7 O at 2.19 to 2.84 Å and 1 S at 2.97 Å. A 3-fold site of O is empty, 3.34 Å from the S and 1.61 Å from the Sr. Those two atoms are 2.97 Å apart. Its largest moments, in μB, are 0.44 on S, 0.18 on O, 0.11 on O and 0.10 on O.", "energy_eV": {"HSE06": 11841.753}, "of_which_Kumagai_Oba_correction_eV": 0.79}, {"method": "HSE06", "charge": 2, "stable_for_fermi_levels_eV": [1.6, 2.09], "net_spin_μB": 0, "structure": "One S lies between the sites, with 2 O at 1.62 to 1.63 Å, 3 Hf at 2.46 to 3.16 Å and 1 Sr at 2.97 Å. One Sr lies 0.50 Å from a 7-fold site of Hf, with 7 O at 2.20 to 2.84 Å and 1 S at 2.97 Å. A 3-fold site of O is empty, 3.33 Å from the S and 1.70 Å from the Sr. Those two atoms are 2.97 Å apart.", "energy_eV": {"HSE06": 11842.764}, "of_which_Kumagai_Oba_correction_eV": 0.35, "nearest_atoms": ["S 0.16 1.92 0.62", "Sr -0.84 -0.64 -0.52", "O 0.00 0.54 1.44", "O 0.22 1.41 -0.93", "O -1.92 -1.89 -1.96", "O 2.74 -1.80 0.71", "O 0.16 3.11 2.58", "Hf 1.99 -3.01 -0.91", "O 0.74 4.02 -0.18", "O 0.94 -1.88 -2.35", "O -2.26 -1.90 0.85", "Hf 1.65 -0.64 1.99", "Hf 2.08 2.46 -0.84", "Hf -1.68 2.04 2.32", "O -2.15 0.86 -2.06", "O 0.25 -2.04 2.36", "O 2.57 0.83 0.59", "O 0.10 -3.75 -0.97", "O -2.65 0.96 0.75", "O -2.20 3.53 0.86"], "next_state_found": {"method": "HSE06", "higher_by_eV": {"HSE06": 0.14}, "net_spin_μB": 0, "structure": "One S lies between the sites, with 2 O at 1.55 to 1.59 Å, 3 Hf at 2.44 to 3.08 Å and 1 Sr at 2.80 Å. One Sr lies on a 7-fold site of Hf, with 6 O at 2.22 to 2.50 Å and 1 S at 2.80 Å. A 3-fold site of O is empty, 1.02 Å from the S and 2.29 Å from the Sr. Those two atoms are 2.80 Å apart. Of the host's other atoms, these have drawn apart: Hf–O from 2.14 to 3.08 Å."}}, {"method": "HSE06", "charge": 1, "stable_for_fermi_levels_eV": null, "net_spin_μB": 1, "structure": "One S lies between the sites, with 2 O at 1.65 to 2.03 Å, 3 Hf at 2.49 to 3.31 Å and 1 Sr at 2.74 Å. One Sr lies on a 7-fold site of Hf, with 6 O at 2.24 to 2.51 Å and 1 S at 2.74 Å. A 3-fold site of O is empty, 1.57 Å from the S and 2.19 Å from the Sr. Those two atoms are 2.74 Å apart. Its largest moments, in μB, are 0.48 on S, 0.22 on O and 0.14 on O.", "energy_eV": {"HSE06": 11845.323}, "of_which_Kumagai_Oba_correction_eV": 0.088}, {"method": "HSE06", "charge": 0, "stable_for_fermi_levels_eV": [2.09, 2.61], "net_spin_μB": 0, "structure": "One S lies between the sites, with 1 O at 1.66 Å, 3 Hf at 2.42 to 2.94 Å and 1 Sr at 2.72 Å. One Sr lies on a 7-fold site of Hf, with 6 O at 2.25 to 2.46 Å and 1 S at 2.72 Å. A 3-fold site of O is empty, 1.28 Å from the S and 2.14 Å from the Sr. Those two atoms are 2.72 Å apart.", "energy_eV": {"HSE06": 11846.948}, "of_which_Kumagai_Oba_correction_eV": 0, "nearest_atoms": ["S 0.26 1.14 0.38", "Sr -0.72 -1.39 0.15", "O 0.84 2.69 0.37", "Hf -0.32 0.99 -2.50", "O 1.35 -2.23 0.46", "O -1.51 -2.88 -1.39", "O -1.95 -2.94 1.43", "Hf 2.57 1.29 -0.31", "O -1.84 -0.10 -1.58", "O -2.43 -0.04 1.27", "O 0.00 -0.75 2.42", "O 1.51 1.92 -2.07", "O 0.86 -0.60 -3.02", "O -1.81 2.48 1.38", "O -1.39 2.55 -1.29", "Hf -1.13 0.87 2.78", "O 0.58 2.03 3.08"], "next_state_found": {"method": "HSE06", "higher_by_eV": {"HSE06": 0.06}, "net_spin_μB": 0, "structure": "One S lies between the sites, with 1 O at 1.68 Å, 3 Hf at 2.44 to 3.31 Å and 1 Sr at 2.67 Å. One Sr lies on a 7-fold site of Hf, with 6 O at 2.24 to 2.53 Å and 1 S at 2.67 Å. A 3-fold site of O is empty, 1.54 Å from the S and 2.21 Å from the Sr. Those two atoms are 2.67 Å apart."}}, {"method": "HSE06", "charge": -1, "stable_for_fermi_levels_eV": null, "net_spin_μB": 1, "structure": "One S lies between the sites, with 8 O at 2.34 to 3.01 Å, 3 Hf at 2.44 to 2.73 Å and 1 Sr at 2.92 Å. One Sr lies on a 7-fold site of Hf, with 6 O at 2.27 to 2.47 Å and 1 S at 2.92 Å. A 3-fold site of O is empty, 1.07 Å from the S and 2.18 Å from the Sr. Those two atoms are 2.92 Å apart. Its largest moments, in μB, are 0.57 on S and 0.28 on O.", "energy_eV": {"HSE06": 11849.92}, "of_which_Kumagai_Oba_correction_eV": 0.103}, {"method": "HSE06", "charge": -2, "stable_for_fermi_levels_eV": [2.61, 5.69], "net_spin_μB": 0, "structure": "One S lies 0.94 Å from a 3-fold site of O, with 3 Hf at 2.39 to 2.79 Å, 7 O at 2.64 to 2.99 Å and 1 Sr at 2.77 Å. One Sr lies on a 7-fold site of Hf, with 6 O at 2.28 to 2.51 Å and 1 S at 2.77 Å. Those two atoms are 2.77 Å apart.", "energy_eV": {"HSE06": 11852.168}, "of_which_Kumagai_Oba_correction_eV": 0.382, "nearest_atoms": ["S 0.22 -0.15 1.36", "Sr -0.22 0.15 -1.36", "O 0.96 -1.67 -2.05", "O 1.81 1.15 -0.97", "O -1.01 1.68 -2.90", "Hf -0.86 -2.28 1.37", "Hf 2.46 0.61 0.88", "O -1.50 1.80 -0.09", "O -1.47 -1.07 -3.08", "O -1.97 -1.23 -0.22", "O 1.26 2.27 1.48", "O -0.16 -1.79 3.50", "Hf -1.05 0.02 3.84", "O -1.79 1.55 2.51", "O -2.35 -1.03 2.35"]}, {"method": "HSE06", "charge": -3, "stable_for_fermi_levels_eV": null, "net_spin_μB": 1, "structure": "One Sr lies on a 7-fold site of Hf, with 6 O at 2.27 to 2.50 Å and 1 S at 2.77 Å. One S lies 0.94 Å from a 3-fold site of O, with 3 Hf at 2.39 to 2.79 Å, 7 O at 2.62 to 3.00 Å and 1 Sr at 2.77 Å. Those two atoms are 2.77 Å apart. Its largest moments, in μB, are 0.34 on Hf.", "energy_eV": {"HSE06": 11857.976}, "of_which_Kumagai_Oba_correction_eV": 0.789}, {"method": "HSE06", "charge": -4, "stable_for_fermi_levels_eV": null, "net_spin_μB": 0, "structure": "One S lies 0.93 Å from a 3-fold site of O, with 3 Hf at 2.39 to 2.80 Å, 8 O at 2.61 to 3.08 Å and 1 Sr at 2.78 Å. One Sr lies on a 7-fold site of Hf, with 6 O at 2.28 to 2.50 Å and 1 S at 2.78 Å. Those two atoms are 2.78 Å apart.", "energy_eV": {"HSE06": 11864.016}, "of_which_Kumagai_Oba_correction_eV": 1.332}, {"method": "HSE06", "charge": -6, "stable_for_fermi_levels_eV": null, "net_spin_μB": 0, "structure": "One S lies 0.99 Å from a 3-fold site of O, with 3 Hf at 2.43 to 2.74 Å, 8 O at 2.64 to 3.08 Å and 1 Sr at 2.80 Å. One Sr lies on a 7-fold site of Hf, with 6 O at 2.27 to 2.49 Å and 1 S at 2.80 Å. Those two atoms are 2.80 Å apart.", "energy_eV": {"HSE06": 11876.721}, "of_which_Kumagai_Oba_correction_eV": 2.807}], "search": {"charges_tried": [-6, -5, -4, -3, -2, -1, 0, 1, 2, 3, 4, 5, 6, 7, 8], "r2SCAN_relaxations_in_the_small_cell": 1005, "r2SCAN_relaxations_in_the_main_cell": 94, "HSE06_relaxations": 47}, "host_crystal": {"lattice": "relaxed in r²SCAN", "primitive_cell_Å": ["5.1140 0.0000 -0.0063", "0.0000 5.1815 0.0000", "-0.8642 0.0000 5.2243"], "atoms_Å": ["Hf 0.8923 0.2168 1.5230", "Hf 3.3574 4.9648 3.6950", "Hf 3.7896 2.8075 1.0828", "Hf 0.4602 2.3740 4.1351", "O -0.1845 3.8465 2.7241", "O 4.4343 1.3350 2.4938", "O 4.0022 1.2557 5.1060", "O 0.2476 3.9258 0.1120", "O 1.6318 0.8613 3.4243", "O 2.6180 4.3202 1.7937", "O 2.1859 3.4521 4.4058", "O 2.0639 1.7294 0.8121"], "static_permittivity_in_r2SCAN_xx_yy_zz": [19.8, 18.3, 15.0], "supercells": {"small": {"atoms": 96, "nearest_image_Å": 10.6}, "main": {"atoms": 144, "nearest_image_Å": 12.4, "matrix": [[-1, 2, -1], [1, 2, 1], [2, -1, -1]], "k_point": [0.23, -0.23, -0.208]}, "large": {"atoms": 288, "nearest_image_Å": 15.9}}}, "notes_on_the_results": {"notes_with_values_in_HSE06_unless_they_name_another_method": ["S_O–Sr_Hf(+4) fits a point charge poorly, so its correction may be off by 0.2 eV, by a rough estimate.", "S_O–Sr_Hf(+6) has a state in which atoms of the host have joined or left their sites, which isn't counted, whether the host or a guest holds the further holes. It would lie under the less positive charges for a Fermi level below 0.37 eV.", "S_O–Sr_Hf(+8) has a state in which atoms of the host have joined or left their sites, which isn't counted, whether the host or a guest holds the further holes. It would lie under the less positive charges for a Fermi level below 0.13 eV.", "S_O(+8) moves, in r²SCAN, by -0.21 eV in the large cell, so its energy isn't converged with the size.", "S_O(+8) has a charge correction of 6.5 eV, so its energy is less sure.", "S_O(+8) fits a point charge poorly, so its correction may be off by 0.3 eV, by a rough estimate.", "S_O(+6) has more of the host's atoms off their sites than at 0, so its further carriers may be held by the rearranged host as much as by the defect.", "S_O(+6) has a charge correction of 3.7 eV, so its energy is less sure.", "S_O(+6) fits a point charge poorly, so its correction may be off by 0.2 eV, by a rough estimate.", "S_O(+6) has a state in which atoms of the host have joined or left their sites, which isn't counted, whether the host or a guest holds the further holes. It would lie under the less positive charges for a Fermi level below 1.60 eV. The state that is given lies 1.44 eV above it.", "Sr_Hf(+2) has more bonds between the host's anions than at -2, so its further holes may be held by the rearranged host as much as by the defect.", "Sr_Hf(+1) has more bonds between the host's anions than at -2, so its further holes may be held by the rearranged host as much as by the defect.", "Sr_Hf(0) has more of the host's atoms off their sites than at -2, so its further carriers may be held by the rearranged host as much as by the defect.", "In HSE06 the host traps a hole by itself, 0.10 eV from the band's edge, so a further one that a defect holds no more than 0.05 eV deeper isn't counted."]}, "run_times": ["search of many r²SCAN relaxations, four at a time, in the small cell, 18 runs (96 atoms): 1,874 to 6,108 s each on 16 vCPUs (AMD EPYC).", "r²SCAN relaxation, in the main cell, 103 runs: 62 to 672 s each on 8 vCPUs (AMD EPYC, Intel Xeon).", "HSE06 band edges, in the primitive cell (12 atoms): 17 s on 32 vCPUs (AMD EPYC).", "r²SCAN band edges, in the primitive cell, 2 runs (12 atoms): 8 to 42 s each on 32 vCPUs (AMD EPYC).", "HSE06 relaxation, in the main cell, 48 runs: 7 to 29 s each on one H100.", "r²SCAN relaxation, in the large cell: 94 s on 32 vCPUs (AMD EPYC).", "r²SCAN relaxation, in the large cell, 5 runs: 7 to 17 s each on one H100.", "PBE0 relaxation, in the main cell, 6 runs: 6 to 10 s each on one H100.", "PBE0 band edges, in the primitive cell (12 atoms): 15 s on 32 vCPUs (AMD EPYC)."]}